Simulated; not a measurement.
{"formula": "In5Se5Br", "space_group": "Pmn2_1", "property": "spin–orbit splittings at the band edges", "method": {"name": "r²SCAN with spin–orbit coupling", "program": "dft", "known_error": "In our tests on 11 semiconductors with no atom heavier than tellurium, r²SCAN's split-off energies were typically 5% under the measured ones (in Carrier and Wei, arXiv:cond-mat/0403409), while its gaps are usually too narrow, and its spin splittings have had only one test against measurement (Sakano et al., arXiv:1205.3005)."}, "notes": ["The bands, and so the gap, were made self-consistent with spin–orbit coupling, with no atom moved.", "Coordinates of k are in the reciprocal axes of the conventional cell."], "caution": "The crystal's structure or ground state is in some doubt; see the notes after the results.", "structure": {"cell": {"a": 4.099, "b": 9.35, "c": 15.355}, "sites": [["In", "2a", 0, 0.0234, 0], ["In", "2a", 0, 0.3083, 0.0483], ["In", "2a", 0, 0.3921, 0.6511], ["In", "2a", 0, 0.6459, 0.8538], ["In", "2a", 0, 0.8961, 0.2701], ["Se", "2a", 0, 0.075, 0.406], ["Se", "2a", 0, 0.2744, 0.8151], ["Se", "2a", 0, 0.4285, 0.2054], ["Se", "2a", 0, 0.5308, 0.4944], ["Se", "2a", 0, 0.7955, 0.1055], ["Br", "2a", 0, 0.9067, 0.7034]], "relaxed_in": "r²SCAN+rVV10", "starting_structure": "a measured one from the Crystallography Open Database"}, "values": {"r²SCAN_gap_without_the_coupling_eV": 0.91, "r²SCAN_gap_with_the_coupling_eV": 0.86, "valence_top_at": "near k = (0, 0.21, 0)", "conduction_bottom_at": "near k = (0, 0.17, 0.42)", "valence_spin_splitting_meV": 56, "conduction_spin_splitting_meV": 23}, "ground_state": {"method": "r²SCAN+rVV10", "program": "dft", "energy_above_hull_meV_per_atom": 12, "magnetic_order": "none"}, "notes_on_the_results": {"notes": ["Without the coupling, neither edge is a threefold level that lies clear of the other bands, so no split-off energy is given.", "Spins at the valence edge: the band's two branches lie 56 meV apart. The edge lies 0.140 Å⁻¹ from Γ, where time reversal makes them meet, and 69 meV higher than the band there. That is more than the splitting, so the edge has been moved by something else, and no linear coefficient describes it. Close to Γ the band's branches part by 2αk, with α of 0.26 eV Å along [0 1 0] and next to nothing across it, which doesn't count as the edge's.", "Spins at the conduction edge: the band's two branches lie 23 meV apart. The edge lies 0.117 Å⁻¹ from the zone-boundary point k = (0, 0, 0.5), where time reversal makes them meet, and 5.6 meV lower than the band there. At that point the level is fourfold, or nearly, so no one linear coefficient describes it. In the directions that were tried, a step of 0.004 Å⁻¹ parts the two levels nearest the gap as an α of up to 0.06 eV Å would, which doesn't count.", "The remaining notes are on the crystal's structure and ground state.", "At its size, the gap in r²SCAN+rVV10 is typically 20 to 40% too narrow, by our tests, and can be under half the real one."]}, "run_times": {"this_property": ["r²SCAN single point (22 atoms, 16 k-points): 22 s on 4 vCPUs (AMD EPYC).", "r²SCAN single point (22 atoms, 72 k-points): 13 s on 16 vCPUs (AMD EPYC).", "r²SCAN single point with band energies, 4 runs (22 atoms, 42 k-points): from 21 s (bands at 16 k-points) to 44 s (bands at 78 k-points) on 16 vCPUs (AMD EPYC), summing to 2.2 min.", "r²SCAN+SOC single point with band energies (22 atoms, 36 k-points, with a search for the band edges over many further k-points): 4.7 min on 16 vCPUs (AMD EPYC).", "Together these used 1.9 vCPU-hours."]}}